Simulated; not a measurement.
{"formula": "RuIrGe2", "space_group": "Pmc2_1", "property": "relaxed structure and formation energy", "method": {"name": "r²SCAN", "program": "our DFT code", "known_error": "On alloys and other crystals with few anions or none in our tests, it missed measured formation enthalpies by 0.05 eV per atom and volumes by 1.5% on average. Its competing phases and elements may have used any of our builds. Put on one zero, their energies agreed within 0.13 meV per atom in nine of ten, but about one magnetic run in fifty ended in another state."}, "notes": ["A learned potential took the relaxation's first steps, and DFT finished it. No distortion of lower symmetry was looked for, except any that an order of spins or orbitals brings, so the crystal may be unstable against one.", "The values with spin–orbit coupling rest on a further run, with no atom moved. All the others leave it out. In our tests on six compounds, our DFT code and VASP differed by 0.01 eV per atom on average in the coupling's effect on the formation energy.", "The hull is built from a list of measured and predicted phases of these elements, in the same method. Most of those were relaxed by a learned potential and then loosely by DFT, which in a few left the potential's cell as it was.", "In our tests the cohesive energies of 22 transition metals missed by 0.4 eV per atom on average, and a compound carries its elements' errors in proportion.", "The states at the Fermi level are averaged over about 0.1 eV.", "A label such as Ge1 counts that element's sites, in the structure's order.", "The formation energy is relative to hcp Ru, fcc Ir and diamond Ge.", "Our list of phases has no other structure of this formula, so none was compared."], "structure": {"cell": {"a": 3.082, "b": 6.565, "c": 5.889}, "sites": [["Ru", "2a", 0, 0.046, 0], ["Ir", "2b", 0.5, 0.4533, 0.0068], ["Ge", "2a", 0, 0.2986, 0.3119], ["Ge", "2b", 0.5, 0.1883, 0.7009]], "relaxed_in": "r²SCAN", "before_relaxation": {"source": "a calculated one from the Open Quantum Materials Database", "space_group": "Pmc2_1", "cell": {"a": 3.114, "b": 6.606, "c": 5.933}, "sites": [["Ru", "2a", 0, 0.0475, 0], ["Ir", "2b", 0.5, 0.4528, 0.009], ["Ge", "2a", 0, 0.2986, 0.3139], ["Ge", "2b", 0.5, 0.1885, 0.7005]]}}, "values": {"formation_energy_eV_per_atom": -0.281, "energy_above_hull_meV_per_atom": 25, "cohesive_energy_eV_per_atom": 5.58, "band_gap_eV": 0.0, "states_at_fermi_level_per_eV_per_atom": 0.3, "unenhanced_sommerfeld_coefficient_mJ_per_K2_per_mol_of_atoms": 0.71, "density_g_per_cm3": 12.23, "volume_Å3_per_atom": 14.89, "magnetic_order": "none", "formation_energy_with_spin_orbit_eV_per_atom": -0.268, "band_gap_with_spin_orbit_eV": 0.0, "states_at_fermi_level_with_spin_orbit_per_eV_per_atom": 0.31, "dimensions_of_bonding": 3, "is_polar": true, "nearest_neighbours_Å": {"Ru–Ge": 2.47, "Ir–Ge": 2.5}, "neighbours": {"Ru": "6 Ge (1 at 2.47, 2 at 2.48 and 3 at 2.52 Å), 4 Ru (2 at 3.01 and 2 at 3.08 Å) and 2 Ir at 3.09 Å", "Ir": "6 Ge at 2.50 to 2.62 Å, 4 Ir (2 at 3.01 and 2 at 3.08 Å) and 2 Ru at 3.09 Å", "Ge1": "2 Ru at 2.47 and 2.52 Å, 4 Ir (2 at 2.52 and 2 at 2.58 Å) and 2 Ge at 2.85 Å", "Ge2": "4 Ru (2 at 2.48 and 2 at 2.52 Å), 2 Ir at 2.50 and 2.62 Å and 2 Ge at 2.85 Å"}, "lowest_mixture_of_other_formulas": [{"formula": "IrGe", "space_group": "Pnma", "share_of_atoms": 0.455, "formation_energy_eV_per_atom": -0.335, "structure_is_from": "the Materials Project"}, {"formula": "Ru2Ge3", "space_group": "Pbcn", "share_of_atoms": 0.455, "formation_energy_eV_per_atom": -0.326, "structure_is_from": "the Materials Project"}, {"formula": "Ru3Ir", "space_group": "P6_3/mmc", "share_of_atoms": 0.091, "formation_energy_eV_per_atom": -0.058, "structure_is_from": "the Materials Project"}], "energy_above_that_mixture_meV_per_atom": 25}, "notes_on_the_results": {"notes": ["No lower state came from starting with parallel or opposed spins."]}, "run_times": {"relaxation_and_ground_state": ["The learned potential PET-MAD, first guess at the structure, which DFT may not use (8 atoms): 11 s on 4 vCPUs (AMD EPYC).", "Our DFT code, r²SCAN single point, 8 runs (8 atoms): from 11 s (270 k-points, light settings) to 29 s (270 k-points, spin-polarised, light settings) on 4 vCPUs (AMD EPYC), summing to 2.6 min.", "Our DFT code, r²SCAN single point, 4 runs (16 atoms, 128 k-points, spin-polarised, light settings): 12 to 16 s each on 16 vCPUs (AMD EPYC), summing to 59 s.", "Our DFT code, r²SCAN relaxation (8 atoms, 320 k-points, 7 steps): 10 s on 16 vCPUs (AMD EPYC).", "Our DFT code, r²SCAN single point with band energies (8 atoms, 360 k-points, bands at 318 k-points): 13 s on 16 vCPUs (AMD EPYC).", "Our DFT code, r²SCAN single point with density of states (8 atoms, 250 k-points, 2,000-point k-mesh for the density of states): 12 s on 16 vCPUs (AMD EPYC).", "Our DFT code, r²SCAN+SOC single point with density of states (8 atoms, 250 k-points, 2,000-point k-mesh for the density of states): 50 s on 16 vCPUs (AMD EPYC).", "Together these used 50 vCPU-minutes."]}}